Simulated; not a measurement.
{"formula": "CsAgF3", "space_group": "I4/mcm", "property": "orbital make-up of the electronic states", "method": {"name": "r²SCAN, with Löwdin's projections of the states", "program": "our DFT code", "known_error": "In our tests on 61 crystals, our DFT code and VASP agreed within 0.05 eV on a centre and 1 point on a share nine times in ten, but another choice of orbitals often changes a share by 10 to 60% of itself, and typically moves a centre by 0.1 eV, or by 0.3 for an early metal's d and 0.7 for a metal's p."}, "notes": ["Our DFT code projects the states on free atoms' orbitals, made orthogonal by Löwdin's method, and our own script averages over energy, so counts and shares are approximate.", "A shell's centre is the mean energy of the middle 80% of its filled states, over all its element's atoms, and its marks are the means around their 10% and 90% points. Its count includes its share of the bonds, so a formally empty shell has one too.", "What a shell has below the lowest energy that is counted, as in the 2s bands of N, O and F, is left out, so its count can be short.", "Energies are from the valence-band top, and states are counted down to −12 eV, or −17 for Cs 5p. A shell may have gaps between its marks, so its centre is a mean and needn't be a level. Weight in a distant band can pull a mark far out, and the centre too.", "The shares of the highest filled and the lowest empty state are means over any states that are degenerate with them. Those within 0.3 eV can differ, since a flatter band nearby can outweigh that state.", "The rest of the states lies in shells that aren't named, such as most elements' outer s, or in no orbital, as between the atoms. Most metals' empty p shells aren't projected on, so their neighbours' counts and shares take in part of that weight.", "The empty d shell of Cs isn't projected on, so the other atoms' shares take in part of that weight.", "These states are calculated without spin–orbit coupling, which would split Cs 5p.", "The remaining notes are on the crystal's structure and ground state.", "r²SCAN can choose the wrong magnetic order, or give one to a crystal that really has none."], "caution": "The crystal's structure or ground state is in some doubt; see the notes after the results.", "values": {"filled_shells": {"Cs 5p": {"electrons_per_atom": 5.9, "centre_eV": -6.4, "lower_mark_eV": -6.8, "upper_mark_eV": -4.8}, "Ag 4d": {"electrons_per_atom": 9.3, "centre_eV": -2.97, "lower_mark_eV": -5.4, "upper_mark_eV": -1.3}, "F 2p": {"electrons_per_atom": 5.7, "centre_eV": -3.4, "lower_mark_eV": -5.6, "upper_mark_eV": -1.8}}, "shares_within_0.3_eV_of_the_valence_band_top_percent": {"Ag 4d": 49, "F 2p": 48, "the rest": 3}, "shares_within_0.3_eV_of_the_conduction_band_bottom_percent": {"Ag 4d": 57, "F 2p": 40, "the rest": 3}, "shares_of_the_highest_filled_state_percent": {"F 2p": 51, "Ag 4d": 48, "the rest": 1}, "shares_of_the_lowest_empty_state_percent": {"Ag 4d": 60, "F 2p": 36, "the rest": 4}}, "structure": {"cell": {"a": 6.451, "c": 8.585}, "sites": [["Cs", "4a", 0, 0, 0.25], ["Ag", "4d", 0, 0.5, 0], ["F", "4b", 0, 0.5, 0.25], ["F", "8h", 0.2279, 0.7279, 0]], "relaxed_in": "r²SCAN", "starting_structure": "a measured one from the Crystallography Open Database"}, "ground_state": {"method": "r²SCAN", "program": "our DFT code", "energy_above_hull_meV_per_atom": 0, "magnetic_order": "antiferromagnetic"}, "notes_on_the_results": {"notes": ["The highest energy at which Cs 5p holds most of the states is −6.06 eV, with no empty range between that and the next filled states.", "The remaining notes are on the crystal's structure and ground state.", "Without a U, the gap in r²SCAN of a compound with moments on an open d shell can be several times too narrow."]}, "run_times": {"this_property": ["Our DFT code, r²SCAN single point with density of states (20 atoms, 100 k-points, 567-point k-mesh for the density of states, spin-polarised): 29 s on 16 vCPUs (AMD EPYC)."]}}